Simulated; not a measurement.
{"step": "BH3* → BH2* + H*", "covered_by": "Cl*, 8 in the cell, or 7.2 a nm²", "face": "Mo(321)", "about": "Part of a network of reactions for the thermal atomic layer deposition of Mo on itself. The slab was cut from the crystal at rev-vdW-DF2's lattice (a = 3.149 Å), and is 8.2 Å thick, with its lowest 45% of atoms held. It has narrow (110) terraces, between close-packed steps. In rev-vdW-DF2's tests of this slab with Cl, CO and an adatom, a finer k-mesh than the energies' moved an energy of adsorption by up to 0.02 eV (0.9%), a wider cell (where the site was the same) by 0.010 eV (0.5%), and more held layers by 0.007 eV (0.4%), where the percentages are of those energies' mean size.", "method": "Plane-wave PAW DFT in our DFT code. rev-vdW-DF2 made the structures and vibrations, from starts that learned potentials proposed, and r²SCAN+rVV10, optB88-vdW and RPBE are single points on those structures. optB88-vdW is close kin to rev-vdW-DF2, so their agreement shows little. RPBE has no dispersion, so it binds large fragments too weakly, to the slab and to each other. A star marks what is adsorbed. Energies are electronic, with no zero-point energy unless they say so. PET-MAD ran with D3 dispersion. The slab is Mo66, with its lowest 30 atoms held, in a cell of 1.11 nm² by 22.5 Å, with a dipole correction. Its k-mesh is 2×2 shifted for structures and 3×3 for energies, which are extrapolated from a Gaussian smearing of 0.2 eV. Each energy had a search for lower electronic states. rev-vdW-DF2's also tested for a magnet, and the other methods have spin only where it found one. In a bond or a structure the slab's atoms are marked (s) and the layer's (l), and z is from the slab's highest atom under the layer alone. Atoms count as bonded within 1.22 times the sum of their covalent radii plus 0.1 Å, and hollows of different stacking aren't told apart. Wavenumbers are with the slab held still, so by the reduced mass the stretch of a bond to one of its atoms is too low, by up to about half where that atom is much the lighter. The layer is held still too, so the stretch of a heavy atom's bond to one of its light atoms can be several times too low. The layer's copies are spectators, and whatever the equation names is added to them. Every structure has that same count, which stay whole on the slab but are arranged anew, and its energy is taken against the layer alone, as its own search arranged it, which needn't be the lowest way. What is added can squeeze the spectators into the rest of a small cell, which can cost more than on a wide face at this coverage. Only a metal atom that is added, bare or in a complex, may bond to spectators, and not if one of its ligands is their like. Any other bond to one counts as another species, and so as another step. Whether such a layer would form, or last at a process's temperature, isn't tested here. Each reactant and product is at its lowest found, in a cell of its own with the whole layer.", "the_layer_alone_in_rev-vdW-DF2": {"copies_by_their_bonds": {"Cl to 2 Mo": 5, "Cl to 3 Mo": 3}}, "search": "The learned potential PET-MAD began 18 scans and 40 guesses with the bonds half made, tried tops in 64 further arrangements of the spectators, and refined the lowest. DFT tried 3 of its lowest paths, and a lower one may exist. Moves between sites, of the spectators too, are taken to be faster than the step.", "known_errors": ["Against 15 barriers of small molecules on Ru, Rh, Ir and NiAl, derived from measurements (three are those of functionals that match molecular beams, one of them RPBE), the mean absolute error was 0.41 eV (46% of the mean size) in rev-vdW-DF2, 0.50 (55%) in r²SCAN+rVV10, 0.35 (39%) in optB88-vdW and 0.16 (18%) in RPBE. On average rev-vdW-DF2 put the 7 from the gas 0.56 eV (77%) too low, the 5 splittings on the surface 0.29 eV (31%) too low and the 3 recombinations 0.28 eV (22%) too high. In rev-vdW-DF2, 29 differences between them of over 0.2 eV (0.87 on average) were 58% off, and 86% had the right sign. So rev-vdW-DF2 missed our pass mark (0.2 eV and 25%, with differences under 50% off and 85% right in sign). RPBE met it. Trends between faces are barely tested. No measured case had a halogen, a precursor or a large ligand, or was on Mo or a silicide.", "That check is of clean faces. Among spectators only two values were checked, water's binding among O on Ru and CO's barrier to burning among O on Rh (with 0.44 of a layer, against the measured 0.5), and the mean absolute error was 0.18 eV (20% of the mean size) in rev-vdW-DF2, 0.33 (37%) in r²SCAN+rVV10, 0.18 (21%) in optB88-vdW and 0.27 (30%) in RPBE. These are too few for a pass.", "A lower arrangement may exist. A fragment that is no step's reactant has seldom had such a start.", "Of 161 random states and tops on covered faces, a search twice as long from another seed found one lower by over 0.1 eV for 29 (18%), by 1.12 eV at most, and only a higher one for 25. It found one for 1 of the 2 that had none.", "In 14 random cases with no spin in the narrower cells, VASP's r²SCAN+rVV10 gave the saddles' heights over their two ends within 0.008 eV of this program's on average (1.0% of their mean size), and 0.04 eV at worst."], "outcome": "The top is a saddle that was converged on DFT's forces, with a negative curvature along its mode. DFT relaxations from its two sides gave the structures before and after it. Those could stop at 0.05 eV/Å, so either may be a shelf and no true minimum.", "top_above_the_reactants_eV": {"covered": {"rev-vdW-DF2": 0.0, "r²SCAN+rVV10": 0.01, "optB88-vdW": -0.01, "RPBE": -0.08, "range": "0.09 eV, of values near zero (0.02 eV without RPBE)"}, "clean": {"rev-vdW-DF2": 0.03, "r²SCAN+rVV10": 0.03, "optB88-vdW": 0.05, "RPBE": 0.04}}, "top_above_the_free_molecule_eV": {"covered": {"rev-vdW-DF2": -2.34, "r²SCAN+rVV10": -2.6, "optB88-vdW": -2.05, "RPBE": -1.58, "range": "1.02 eV, 48% of their mean size (0.55 eV without RPBE)", "signs": "agree"}, "clean": {"rev-vdW-DF2": -2.85, "r²SCAN+rVV10": -3.09, "optB88-vdW": -2.59, "RPBE": -2.25}}, "top_above_the_products_eV": {"covered": {"rev-vdW-DF2": 0.52, "r²SCAN+rVV10": 0.61, "optB88-vdW": 0.45, "RPBE": 0.3, "range": "0.31 eV, 66% of their mean size (0.16 eV without RPBE)"}, "clean": {"rev-vdW-DF2": 0.67, "r²SCAN+rVV10": 0.77, "optB88-vdW": 0.7, "RPBE": 0.74}}, "reaction_energy_eV": {"covered": {"rev-vdW-DF2": -0.52, "r²SCAN+rVV10": -0.6, "optB88-vdW": -0.46, "RPBE": -0.38, "range": "0.22 eV, 45% of their mean size (0.14 eV without RPBE)", "signs": "agree"}, "clean": {"rev-vdW-DF2": -0.64, "r²SCAN+rVV10": -0.73, "optB88-vdW": -0.65, "RPBE": -0.7}}, "rise_of_the_top_from_the_clean_face_eV": {"rev-vdW-DF2": 0.5, "r²SCAN+rVV10": 0.49, "optB88-vdW": 0.54, "RPBE": 0.67, "range": "0.18 eV, 33% of their mean size (0.05 eV without RPBE)", "signs": "agree"}, "rates": {"about": "By transition-state theory, at kT/h over the highest in free energy of the top and the two sides, with no tunnelling, diffusion or count of equivalent paths. Where two fragments meet, a constant is per site, and is to be multiplied by both coverages. The adsorbate's atoms vibrate harmonically on a rigid slab, with imaginary modes and those under 50 cm⁻¹ raised to that, which understates the entropy of what is loosely bound. They leave out the layer's own vibrations and the entropy of its arrangements.", "°C": [200, 300, 400], "forward": "In every method its free energy only falls, so it's at the theory's ceiling of kT/h, about 1e13 per s.", "backward": {"rev-vdW-DF2_zero_point_change_to_the_top_eV": -0.03, "rev-vdW-DF2_prefactor_over_the_top_at_300_°C_per_s": "9.2e+12", "log10_rate_constant_per_s": {"rev-vdW-DF2": [7.3, 8.4, 9.2], "r²SCAN+rVV10": [6.5, 7.7, 8.6], "optB88-vdW": [7.9, 8.9, 9.6], "RPBE": [8.8, 9.6, 10.2], "range": [2.3, 1.9, 1.6], "range_without_RPBE": [1.4, 1.2, 1.0]}}, "from_the_gas": {"about": "Of an ideal gas that is trapped at every collision, and then either leaves or takes this step, on 15 sites a nm². It assumes a free way to where the path begins, which may be a ready hole in the layer, so the real chance may be orders of magnitude lower.", "collisions_per_site_and_s_at_10_Pa": [22000.0, 20000.0, 18000.0], "log10_chance_per_collision_if_the_way_in_is_free": {"rev-vdW-DF2": [0.0, 0.0, 0.0], "r²SCAN+rVV10": [0.0, 0.0, 0.0], "optB88-vdW": [0.0, 0.0, 0.0], "RPBE": [0.0, 0.0, 0.0], "range": [0.0, 0.0, 0.0], "range_without_RPBE": [0.0, 0.0, 0.0]}}}, "in_rev-vdW-DF2": {"apart": {"BH3*": "B to 4 Mo; H to 1 Mo (×3)", "BH2*": "B to 4 Mo; H to 1 Mo (×2)", "H*": "H to 3 Mo"}, "along_the_path": {"before": {"eV_against_the_top_on_the_structures_mesh": -0.02, "parting_B1–H2_Å": 1.46, "bonded": "B to 4 Mo; H to 2 Mo; H to 1 Mo (×2)"}, "top": {"eV_against_the_top_on_the_structures_mesh": 0.0, "parting_B1–H2_Å": 1.71, "bonded": "B to 4 Mo; H to 2 Mo; H to 1 Mo (×2)"}, "after": {"eV_against_the_top_on_the_structures_mesh": -0.28, "parting_B1–H2_Å": 2.82, "bonded": "B to 4 Mo; H to 3 Mo; H to 1 Mo (×2)"}}, "at_the_top": {"bonds_to_the_slab_Å": {"B1–Mo(s)": [2.29, 2.3, 2.38, 2.38], "H2–Mo(s)": [1.86, 2.01], "H3–Mo(s)": [1.95], "H4–Mo(s)": [1.97]}, "own_bonds_Å": {"B1–H3": 1.28, "B1–H4": 1.28}, "bader_charge_e": -0.86, "bader_charges_e": {"B1": 0.48, "H2": -0.34, "H3": -0.49, "H4": -0.51}, "work_function_eV": {"the_layer_alone": 5.08, "with_it": 5.0}, "wavenumbers_cm-1": "429i 261 441 471 599 667 881 977 1321 1406 1950 1990", "to_the_nearest_spectators_Å": ["H3–Cl(l) 2.74", "H2–Cl(l) 2.89", "H4–Cl(l) 3.10"], "structure_Å": "B1 0.00 0.00 0.20; H2 -1.06 1.32 -0.01; H3 -0.64 -0.50 1.18; H4 0.93 0.62 0.82; Mo(s) -1.36 0.55 -1.67; Mo(s) 0.67 -1.31 -1.68; Mo(s) 1.65 1.12 -0.94; Mo(s) -1.23 -1.91 -0.03; Mo(s) -0.39 2.99 -0.90; Cl(l) 0.11 -3.03 1.95; Cl(l) -1.11 3.88 1.33; Cl(l) 3.28 2.27 1.98"}}, "notes": ["Where a top lies below the reactants or the products, the barrier is only the rise to the higher of those."], "doubts": ["The barrier to getting through the layer from the gas has no estimate here, and may be what limits this step."], "run_times": ["a search for a fragment's layers with the learned potential PET-MAD (84 atoms): 1,745 s on 16 vCPUs (AMD EPYC).", "anneals by molecular dynamics, and relaxations with a learned potential, and not DFT (74 atoms): 164 s on one shared H100.", "relaxations with a learned potential, and not DFT (74 atoms): 1 s on one shared H100.", "rev-vdW-DF2 relaxation of a slab in our DFT code, 5 runs (74 atoms): 88 to 162 s each on 16 vCPUs (AMD EPYC, Intel Xeon).", "rev-vdW-DF2 single point on a slab in our DFT code, with a search for lower electronic states, 4 runs (74 to 78 atoms): 55 to 435 s each on 16 vCPUs (AMD EPYC, Intel Xeon).", "a search for a fragment's poses with the learned potential PET-MAD (70 atoms): 90 s on 16 vCPUs (Intel Xeon).", "a search for a step's saddles with the learned potential PET-MAD, 2 runs (70 to 78 atoms): 342 to 574 s each on 16 vCPUs (AMD EPYC, Intel Xeon).", "a search for a fragment's poses among spectators with the learned potential PET-MAD (78 atoms): 245 s on 16 vCPUs (Intel Xeon).", "rev-vdW-DF2 search for a saddle and its ends in our DFT code, with the learned potential PET-MAD choosing the steps (78 atoms): 673 s on 16 vCPUs (AMD EPYC).", "r²SCAN+rVV10 single point on a slab in our DFT code, with a search for lower electronic states, 2 runs (74 to 78 atoms): 145 to 205 s each on 16 vCPUs (AMD EPYC).", "optB88-vdW single point on a slab in our DFT code, with a search for lower electronic states, 2 runs (74 to 78 atoms): 51 to 68 s each on 16 vCPUs (AMD EPYC, Intel Xeon).", "RPBE single point on a slab in our DFT code, with a search for lower electronic states, 2 runs (74 to 78 atoms): 39 to 41 s each on 16 vCPUs (AMD EPYC).", "rev-vdW-DF2 force constants of an adsorbate by finite differences in our DFT code (78 atoms): 311 s on 16 vCPUs (AMD EPYC)."]}